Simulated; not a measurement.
{"formula": "BaPd(PO4)2", "space_group": "C2/m", "property": "lattice thermal conductivity", "of": {"temperature_K": 600}, "method": {"name": "the phonons' Boltzmann equation with three-phonon, four-phonon and isotope scattering, and wave-like tunnelling between branches, on forces from r²SCAN", "program": "The DFT code, phono3py 4.13 and FourPhonon 1.3, with our own scripts for the force constants", "known_error": "In our tests near 300 K, some in PBEsol, crystals that were too anharmonic for this method or had imaginary modes came out at 0.3 to 4 times the measured value."}, "notes": ["The crystal is taken as perfectly ordered, and any mixing of its elements on one kind of site, as in a solid solution, would usually lower the conductivity, and greatly if their masses differ widely.", "An element's sites are numbered in the order in which the structure lists them.", "Wavevectors q are in the reciprocal axes of the conventional cell.", "The remaining notes are on the crystal's structure and ground state.", "In our tests on compounds of Rh, Ir, Pd, Pt or Au with oxygen or a halogen, the gap in r²SCAN was typically 30 to 50% narrower than HSE06's, which may itself be too wide."], "caution": "Some of these results are doubtful; see the notes after them.", "structure": {"cell": {"a": 7.972, "b": 5.216, "c": 7.779, "beta": 95.59}, "sites": [["Ba", "2a", 0, 0, 0], ["Pd", "2c", 0, 0, 0.5], ["P", "4i", 0.3747, 0, 0.6963], ["O", "4i", 0.2471, 0, 0.5371], ["O", "4i", 0.3152, 0, 0.8753], ["O", "8j", 0.0098, 0.2577, 0.3118]], "relaxed_in": "r²SCAN", "starting_structure": "a calculated one from the Open Quantum Materials Database"}, "values": {"conductivity_W_per_m_K": null}, "ground_state": {"method": "r²SCAN", "program": "dft", "energy_above_hull_meV_per_atom": 2, "magnetic_order": "none"}, "notes_on_the_results": {"notes": ["The conductivity isn't settled, since at 600 K the calculated widths of its phonons are on average 8.9% of their frequencies, and we trust this perturbation theory only up to 8%. Without four-phonon scattering, whose calculated rates are unsure once they are so high, the mean width would be 4.8%. The fitted force constants give no imaginary phonon.", "The solution itself came to 1.32 W/(m K), as a mean over directions. That and the figures below may be far off, and count as no values. In our tests, crystals that were too anharmonic mostly came out at 0.4 to 0.9 times their measured conductivities, but CuI at 4 times. The force constants were fitted to the forces in 118 randomly displaced supercells, with Born charges found by perturbation theory with r²SCAN.", "By direction, the solution came to 1.30 W/(m K) along a, 1.74 along b and 0.94 along c, and its principal values are 0.90, 1.32 and 1.74. The lowest lies 14° from the normal to a and b.", "The heat capacity is 2.69 MJ/(m³ K). In displacements as large as classical thermal motion's, the cubic forces are 19% of the harmonic ones. The strongest bonds set that figure, which says little of a loosely held atom. Over all the modes, most of which carry little heat, the phonons' widths are on average 8.9% of their frequencies, and would be 4.8% without four-phonon scattering. Four-phonon collisions make 33% of the scattering of those that carry the heat.", "Half of the heat is carried by phonons below 109 cm⁻¹, and nine tenths below 635, in a spectrum that reaches 1172 and whose widest gap runs from 696 to 879. Half is carried by free paths of over 1.1 nm, in modes that hold 4.6% of the heat capacity. Half is carried by phonons that are faster than 2.5 km/s, and half by those that live longer than 0.45 ps. These medians follow whichever modes still carry the heat, so more scattering can raise them.", "By frequency, in steps of 100 cm⁻¹ from zero, the shares of the heat are 48, 18, 13, 5, 3, 3, 3, 0, 0 and 3%, with 4% above 1000. By branch, counted from the lowest at each wavevector, the first 6 carry 7, 21, 14, 6, 7 and 3%, and the other 30 together 42%.", "These are the 8 modes with the largest shares of the heat on this mesh of 630 wavevectors, each with its number of equivalent wavevectors, its frequency, speed and lifetime, and their joint share: branch 2 at q = (1/5, 0, 0), ×2, 24 cm⁻¹, 2.9 km/s, 22 ps, 4.1%; branch 3 at q = (1/5, 0, 0), ×2, 40 cm⁻¹, 4.6 km/s, 7.4 ps, 3.5%; branch 2 at q = (1/5, 0, −1/7), ×2, 31 cm⁻¹, 2.9 km/s, 19 ps, 2.9%; branch 3 at q = (0, 1/9, 0), ×2, 48 cm⁻¹, 5.9 km/s, 3.7 ps, 2.3%; branch 3 at q = (1/5, 1/9, 0), ×4, 57 cm⁻¹, 4.6 km/s, 2.8 ps, 2.0%; branch 2 at q = (0, 1/9, 1/7), ×4, 29 cm⁻¹, 2.9 km/s, 6.7 ps, 1.7%; branch 2 at q = (1/5, 0, 1/7), ×2, 35 cm⁻¹, 3.3 km/s, 8.6 ps, 1.5%; branch 3 at q = (0, 0, 1/7), ×2, 34 cm⁻¹, 5.5 km/s, 2.6 ps, 1.1%. The modes nearest Γ also stand for the longer waves that the mesh misses, so their shares, and those of the lowest frequencies, depend on the mesh. The four-phonon rates are sampled at random, so the lifetime and share of a mode that is scattered mostly that way can be far off.", "It would be 55% higher without four-phonon scattering, the same with one isotope of each element, and 1% lower by relaxation times, which treat every collision as resisting the flow. Tunnelling between modes gives 37% of it, or 0.49 W/(m K), which is left out of the shares of the heat above. Our own correction for the longest sound waves, which phono3py's mesh samples poorly, gives 7% of the conductivity. In grains of 100 nm, whose walls scatter every phonon, it is 1.25 W/(m K), or 95% as much. That includes 0.49 W/(m K) of tunnelling, which was calculated again with the walls' scattering added to the modes' widths. Of the heat in those grains, tunnelling aside, half is carried below 125 cm⁻¹ and nine tenths below 646, and the lowest three branches carry 37%. With tunnelling, the conductivity within such a grain is 1.19 W/(m K) along a, 1.71 along b and 0.88 along c. Tunnelling isn't calculated again for the mean values without four-phonon scattering and with one isotope of each element, but is held at 0.49 W/(m K).", "By the fitted force constants, the lowest optical mode at Γ is 69 cm⁻¹, moving the atoms mostly along a, with 67% of its kinetic energy on Ba, 15% on Pd and 12% on O; and the lowest mode of the waves that double the cell, at q = (1, 0, 1/2), is 25 cm⁻¹, moving the atoms mostly along b, with 72% of its kinetic energy on Ba and 28% on O (23% on O3). Under 40 cm⁻¹ the fit can be off by tens of cm⁻¹, and can hide a weak instability. A mode can be low because its atoms are heavy, so these shares needn't show which atom is held most loosely.", "At 600 K its phonons are strongly damped. Heat then also shifts their frequencies, which is left out, and can change the value by a third or more.", "A separate calculation of its harmonic spectrum, by frozen waves, found no imaginary mode at its own wavevectors."]}, "run_times": {"this_property": ["Drawing of randomly displaced supercells: 1 s on 4 vCPUs (AMD EPYC).", "r²SCAN single point, 74 runs: from 7 s (60 atoms, 2×2×2 k-mesh) to 22 s (60 atoms, 18 k-points) on 16 vCPUs (AMD EPYC), summing to 14 min.", "r²SCAN single point, 48 runs: from 14 s (36 atoms, 2×2×2 k-mesh) to 28 s (48 atoms, 2×2×2 k-mesh) on 4 vCPUs (AMD EPYC), summing to 18 min.", "r²SCAN DFPT permittivity and Born charges with their ground state (12 atoms, 96 k-points, further k-points of its own for the field's response): 15 s on 16 vCPUs (AMD EPYC).", "phono3py and FourPhonon, phonon Boltzmann transport with three-phonon scattering and randomly sampled four-phonon processes, after a fit of force constants to given forces (12 atoms, 630 three-phonon q-points): 7.3 min on 16 vCPUs (AMD EPYC).", "Together these used 6.9 vCPU-hours."]}}